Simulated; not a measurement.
{"formula": "Ba2RhCu", "space_group": "P6_3/mmc", "property": "plasma frequency and Fermi velocity", "method": {"name": "r²SCAN+rVV10", "program": "The DFT code and BoltzTraP2 26.3.1", "known_error": "In our tests on 28 metals, its plasma frequencies missed the measured ones by 13% in the median and were mostly too high, most of all in the magnets Fe and FeSn, at 1.7 and 2.6 times the measured."}, "notes": ["BoltzTraP2 interpolated the bands from 1014 irreducible k-points. The sums over the Fermi surface are at 300 K, without spin–orbit coupling. The plasma frequency is Drude's, unscreened. All electrons are taken to have one mean free path λ, which isn't calculated. Correlations that make electrons heavier are left out."], "values": {"plasma_frequency_eV": 2.05, "rms_fermi_velocity_1e5_m_per_s": 4.2, "resistivity_times_mean_free_path_1e-16_ohm_m2": 51.5, "lowest_plasma_frequency_eV": 1.79, "highest_plasma_frequency_eV": 2.49, "resistivity_times_mean_free_path_along_best_axis_1e-16_ohm_m2": 36.3, "resistivity_times_mean_free_path_along_worst_axis_1e-16_ohm_m2": 65.2}, "structure": {"cell": {"a": 4.369, "c": 16.724}, "sites": [["Ba", "4f", "1/3", "2/3", 0.6289], ["Rh", "2b", 0, 0, 0.25], ["Cu", "2c", "1/3", "2/3", 0.25]], "relaxed_in": "r²SCAN+rVV10", "starting_structure": "a calculated one from the Open Quantum Materials Database"}, "ground_state": {"method": "r²SCAN+rVV10", "program": "dft", "energy_above_hull_meV_per_atom": 0, "magnetic_order": "none"}, "notes_on_the_results": {"notes": ["The plasma frequency is 1.79 eV in the ab plane and 2.49 along c, with a root mean square of 2.05. On their own k-mesh, these sums have 0.32 states per eV and atom at the Fermi level.", "The resistivity times λ is 65.2 × 10⁻¹⁶ Ω m² in the ab plane and 36.3 along c, with a harmonic mean of 51.5."]}, "run_times": {"this_property": ["r²SCAN+rVV10 single point with band energies (8 atoms, 243 k-points, bands at 32 k-points): 17 s on 4 vCPUs (AMD EPYC).", "r²SCAN+rVV10 single point with band energies, 8 runs (8 atoms, 243 k-points): from 8 s (bands at 81 k-points) to 24 s (bands at 1,014 k-points) on 16 vCPUs (AMD EPYC), summing to 1.9 min.", "BoltzTraP2, band interpolation and Boltzmann transport, 5 runs (8 atoms, 6 bands): from 3 s (32 irreducible k-points) to 11 s (1,014 irreducible k-points) on 4 vCPUs (AMD EPYC), summing to 26 s.", "Together these used 34 vCPU-minutes."]}}